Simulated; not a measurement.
{"formula": "CoPtTaO6", "space_group": "P4_2nm", "property": "relaxed structure and formation energy", "method": {"name": "r²SCAN+U (U = 2.3 eV on Co)", "program": "our DFT code", "known_error": "On oxides and halides with a U in our tests, it missed measured formation enthalpies by 0.03 eV per atom and volumes by 1% on average. Its competing phases and elements may have used any of our builds. Put on one zero, their energies agreed within 0.13 meV per atom in nine of ten, but about one magnetic run in fifty ended in another state."}, "notes": ["A learned potential took the relaxation's first steps, and DFT finished it. No distortion of lower symmetry was looked for, except any that an order of spins or orbitals brings, so the crystal may be unstable against one.", "The values with spin–orbit coupling rest on a further run, with no atom moved. All the others leave it out. In our tests on six compounds, our DFT code and VASP differed by 0.01 eV per atom on average in the coupling's effect on the formation energy.", "The hull is built from a list of measured and predicted phases of these elements, in the same method. Most of those were relaxed by a learned potential and then loosely by DFT, which in a few left the potential's cell as it was.", "The energies of the metals with a U, and of O₂, F₂ and Cl₂, each have a shift that is fitted to measured formation enthalpies.", "A label such as O1 counts that element's sites, in the structure's order.", "Our list of phases has no other structure of this formula, so none was compared.", "In a compound of low-spin Fe, Co or Ni without moments, the gap in r²SCAN+U can be too wide as well as too narrow."], "values": {"formation_energy_eV_per_atom": -1.777, "energy_above_hull_meV_per_atom": 46, "band_gap_eV": 1.33, "gap_is_direct": false, "least_direct_gap_eV": 1.56, "density_g_per_cm3": 9.37, "volume_Å3_per_atom": 10.46, "magnetic_order": "none", "formation_energy_with_spin_orbit_eV_per_atom": -1.788, "band_gap_with_spin_orbit_eV": 1.36, "least_direct_gap_with_spin_orbit_eV": 1.49, "dimensions_of_bonding": 3, "is_polar": true, "nearest_neighbours_Å": {"Co–O": 1.9, "Ta–O": 1.95, "Pt–O": 1.99}, "neighbours": {"Co": "6 O (2 at 1.90, 2 at 1.91 and 2 at 1.93 Å) [CoO₆ octahedron, angles 80 to 100°]", "Pt": "6 O (4 at 1.99 and 2 at 2.04 Å) [PtO₆ octahedron, angles 76 to 101°]", "Ta": "6 O (2 at 1.95, 2 at 1.97 and 2 at 2.00 Å) [TaO₆ octahedron, angles 78 to 98°]", "O1": "1 Co at 1.91 Å, 1 Pt at 1.99 Å and 1 Ta at 2.00 Å", "O2": "1 Co at 1.93 Å, 1 Ta at 1.97 Å and 1 Pt at 1.99 Å", "O3": "1 Co at 1.90 Å, 1 Ta at 1.95 Å and 1 Pt at 2.04 Å"}, "shortest_distances_of_other_pairs_Å": {"Pt–Ta": 2.97, "Co–Ta": 3.02, "Co–Pt": 3.03}, "lowest_mixture_of_other_formulas": [{"formula": "Ta2O5", "space_group": "C2/c", "share_of_atoms": 0.389, "formation_energy_eV_per_atom": -3.196, "structure_is_by_analogy": true}, {"formula": "PtO2", "space_group": "Pnnm", "share_of_atoms": 0.333, "formation_energy_eV_per_atom": -0.724, "structure_is_from": "the Materials Project"}, {"formula": "Co3O4", "space_group": "Fd-3m", "share_of_atoms": 0.259, "formation_energy_eV_per_atom": -1.309, "structure_is_from": "the Materials Project"}, {"formula": "O2", "share_of_atoms": 0.018}], "energy_above_that_mixture_meV_per_atom": 46}, "structure": {"cell": {"a": 4.571, "c": 9.012}, "sites": [["Co", "2a", 0, 0, 0], ["Pt", "2a", 0, 0, 0.3357], ["Ta", "2a", 0, 0, 0.665], ["O", "4c", 0.1903, 0.1903, 0.1615], ["O", "4c", 0.1915, 0.1915, 0.8353], ["O", "4c", 0.2068, 0.2068, 0.5069]], "relaxed_in": "r²SCAN+U (U = 2.3 eV on Co)", "before_relaxation": {"source": "a calculated one from the Alexandria database", "space_group": "P4_2nm", "cell": {"a": 4.624, "c": 9.093}, "sites": [["Co", "2a", 0, 0, 0], ["Pt", "2a", 0, 0, 0.3363], ["Ta", "2a", 0, 0, 0.6647], ["O", "4c", 0.1906, 0.1906, 0.1616], ["O", "4c", 0.191, 0.191, 0.8349], ["O", "4c", 0.2076, 0.2076, 0.508]]}}, "notes_on_the_results": {"notes": ["Through its 6 O, Co shares edges with 1 Pt and 1 Ta, and corners with 4 Pt and 4 Ta. Through its 6 O, Pt shares edges with 1 Co and 1 Ta, and corners with 4 Co and 4 Ta. Through its 6 O, Ta shares edges with 1 Co and 1 Pt, and corners with 4 Co and 4 Pt.", "The formation energy is relative to Co's fitted energy, fcc Pt, bcc Ta and O₂'s fitted energy.", "This is the lowest state found from six collinear starts. With the two compared states relaxed and with the full k-points, this state lies 43 meV per Co below parallel spins. Of the final runs with clear moments, the lowest is antiferromagnetic, with moments of up to 3.0 μB, and lies 33 meV per Co above the ground state.", "Occupations of the d shells' natural orbitals, out of 1 for each spin, with U = 2.3 eV on Co: Co, 0.99 × 3, 0.32 × 2 in both spins.", "A run that starts from free atoms' orbitals, with high parallel spins, ends instead in another insulating state with moments of 3.0 μB. That lies 51 meV per atom above the lowest state that a search of the orbitals finds, with both on a starting guess that a learned potential had relaxed and DFT hadn't.", "The band gap is indirect, from A to Γ. The least direct gap lies at Γ."]}, "run_times": {"relaxation_and_ground_state": ["The learned potential PET-OMat, first guess at the structure, which DFT may not use (18 atoms): 10 s on 4 vCPUs (AMD EPYC).", "Our DFT code, r²SCAN+U single point, 11 runs (18 atoms): from 7 s (36 k-points) to 41 s (192 k-points, spin-polarised) on 4 vCPUs, summing to 4.1 min.", "Our DFT code, r²SCAN+U single point, 4 runs (36 atoms, spin-polarised): from 16 s (75 k-points, light settings) to 42 s (100 k-points) on 16 vCPUs, summing to 1.7 min.", "Our DFT code, r²SCAN+U search for the lowest filling of the orbitals, 2 runs (18 atoms, 18 k-points, spin-polarised, light settings): 2.2 to 6.0 min each on 4 vCPUs (Intel Xeon).", "Our DFT code, r²SCAN+U relaxation (18 atoms, 75 k-points, 5 steps): 14 s on 4 vCPUs (Intel Xeon).", "Our DFT code, r²SCAN+U relaxation, 5 runs (spin-polarised): from 18 s (18 atoms, 100 k-points, 2 steps) to 30 s (36 atoms, 32 k-points, 8 steps) on 16 vCPUs, summing to 1.9 min.", "Our DFT code, r²SCAN+U single point with band energies (18 atoms, 192 k-points, bands at 59 k-points): 16 s on 16 vCPUs (Intel Xeon).", "Our DFT code, r²SCAN+U single point with band energies (18 atoms, 192 k-points, bands at 13 k-points): 20 s on 4 vCPUs (Intel Xeon).", "Our DFT code, r²SCAN+U+SOC single point with band energies (18 atoms, 36 k-points, bands at 11 k-points): 12 s on 16 vCPUs (AMD EPYC).", "Together these used 2.0 vCPU-hours."]}}